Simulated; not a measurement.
{"formula": "Y2TiIr4Si3", "space_group": "P-4m2", "property": "relaxed structure and formation energy", "method": {"name": "r²SCAN", "program": "dft", "known_error": "On alloys and other crystals with few anions or none in our tests, it missed measured formation enthalpies by 0.05 eV per atom and volumes by 1.5% on average. Its competing phases and elements may have used any of our builds. Put on one zero, their energies agreed within 0.13 meV per atom in nine of ten, but about one magnetic run in fifty ended in another state."}, "notes": ["A learned potential took the relaxation's first steps, and DFT finished it. No distortion of lower symmetry was looked for, except any that an order of spins or orbitals brings, so the crystal may be unstable against one.", "The values with spin–orbit coupling rest on a further run, with no atom moved. All the others leave it out.", "The hull is built from a list of measured and predicted phases of these elements, in the same method. Most of those were relaxed by a learned potential and then loosely by DFT, which in a few left the potential's cell as it was.", "In our tests the cohesive energies of 22 transition metals missed by 0.4 eV per atom on average, and a compound carries its elements' errors in proportion.", "The states at the Fermi level are averaged over about 0.1 eV.", "A label such as Ir1 counts that element's sites, in the structure's order.", "The formation energy is relative to hcp Y (ferromagnetic in r²SCAN, unlike the real metal; the moments lower that metal by about 40 meV per Y atom), ω-Ti (lower in r²SCAN than its usual form), fcc Ir and diamond Si.", "Our list of phases has no other structure of this formula, so none was compared."], "structure": {"cell": {"a": 4.052, "c": 10.37}, "sites": [["Y", "2g", 0, 0.5, 0.2595], ["Ti", "1a", 0, 0, 0], ["Ir", "1c", 0.5, 0.5, 0.5], ["Ir", "1d", 0, 0, 0.5], ["Ir", "2g", 0, 0.5, 0.8569], ["Si", "1b", 0.5, 0.5, 0], ["Si", "2g", 0, 0.5, 0.6256]], "relaxed_in": "r²SCAN", "before_relaxation": {"source": "a calculated one from the Alexandria database", "space_group": "P-4m2", "cell": {"a": 4.071, "c": 10.426}, "sites": [["Y", "2g", 0, 0.5, 0.2596], ["Ti", "1a", 0, 0, 0], ["Ir", "1c", 0.5, 0.5, 0.5], ["Ir", "1d", 0, 0, 0.5], ["Ir", "2g", 0, 0.5, 0.857], ["Si", "1b", 0.5, 0.5, 0], ["Si", "2g", 0, 0.5, 0.6263]]}}, "values": {"formation_energy_eV_per_atom": -1.137, "energy_above_hull_meV_per_atom": 0, "cohesive_energy_eV_per_atom": 6.68, "band_gap_eV": 0.0, "states_at_fermi_level_per_eV_per_atom": 0.45, "unenhanced_sommerfeld_coefficient_mJ_per_K2_per_mol_of_atoms": 1.05, "density_g_per_cm3": 10.52, "volume_Å3_per_atom": 17.02, "magnetic_order": "none", "formation_energy_with_spin_orbit_eV_per_atom": -1.129, "band_gap_with_spin_orbit_eV": 0.0, "states_at_fermi_level_with_spin_orbit_per_eV_per_atom": 0.45, "dimensions_of_bonding": 3, "is_polar": false, "nearest_neighbours_Å": {"Ir–Si": 2.4, "Ti–Ir": 2.51, "Y–Si": 3.1}, "neighbours": {"Y": "6 Si (4 at 3.10 and 2 at 3.37 Å), 8 Ir (4 at 3.11 and 4 at 3.21 Å) and 2 Ti at 3.37 Å [1 more Si at 3.80 Å]", "Ti": "4 Ir at 2.51 Å, 4 Si at 2.86 Å and 4 Y at 3.37 Å [distorted cuboctahedron]", "Ir1 and Ir2": "4 Si at 2.41 Å, 4 Ir at 2.86 Å and 4 Y at 3.21 Å", "Ir3": "3 Si (1 at 2.40 and 2 at 2.51 Å), 2 Ti at 2.51 Å and 4 Y at 3.11 Å", "Si1": "4 Ir at 2.51 Å, 4 Ti at 2.86 Å and 4 Y at 3.37 Å [distorted cuboctahedron]", "Si2": "5 Ir (1 at 2.40 and 4 at 2.41 Å) and 4 Y at 3.10 Å"}, "shortest_distances_of_other_pairs_Å": {"Si–Si": 3.87}, "lowest_mixture_of_other_formulas": [{"formula": "YIr2Si2", "space_group": "I4/mmm", "share_of_atoms": 0.5, "formation_energy_eV_per_atom": -1.175, "structure_is_from": "the Materials Project"}, {"formula": "YIrSi", "space_group": "Pnma", "share_of_atoms": 0.3, "formation_energy_eV_per_atom": -1.143, "structure_is_from": "the Materials Project"}, {"formula": "TiIr", "space_group": "Cmmm", "share_of_atoms": 0.2, "formation_energy_eV_per_atom": -0.957, "structure_is_from": "OQMD"}], "energy_above_that_mixture_meV_per_atom": -15}, "notes_on_the_results": {"notes": ["The relaxed crystal is itself among the listed phases, one from Alexandria.", "No lower state came from starting with parallel or opposed spins."]}, "run_times": {"relaxation_and_ground_state": ["The learned potential PET-MAD, first guess at the structure, which DFT may not use (10 atoms): 15 s on 4 vCPUs (AMD EPYC).", "r²SCAN single point, 10 runs: from 11 s (10 atoms, 196 k-points, light settings) to 47 s (20 atoms, 98 k-points, spin-polarised, light settings) on 4 vCPUs (AMD EPYC), summing to 3.6 min.", "r²SCAN single point (20 atoms, 128 k-points, spin-polarised, light settings): 21 s on 16 vCPUs (AMD EPYC).", "r²SCAN relaxation (10 atoms, 256 k-points, 5 steps): 12 s on 16 vCPUs (AMD EPYC).", "r²SCAN single point with band energies (10 atoms, 256 k-points, bands at 148 k-points): 13 s on 16 vCPUs (AMD EPYC).", "r²SCAN single point with density of states (10 atoms, 147 k-points, 1,176-point k-mesh for the density of states): 16 s on 4 vCPUs (AMD EPYC).", "r²SCAN+SOC single point with density of states (10 atoms, 147 k-points, 1,176-point k-mesh for the density of states): 25 s on 16 vCPUs (AMD EPYC).", "Together these used 35 vCPU-minutes."]}}